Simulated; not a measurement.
{"formula": "TiBr4", "space_group": "P2_1/c", "property": "electric field gradients and quadrupole couplings", "method": {"name": "r²SCAN+rVV10", "program": "dft", "known_error": "In our tests on 74 crystals, 83 quadrupole couplings of various elements lay typically 10% from the measured ones, and within 25% four times in five, though small ones can be far off."}, "notes": ["The gradients are for atoms at rest. Vzz is the tensor's principal value of largest size. A coupling is the size of eQVzz/h, for the isotope's tabulated quadrupole moment Q (Stone, IAEA, INDC(NDS)-0833, 2021). A site's number counts its element's sites in the structure's order.", "The remaining notes are on the crystal's structure and ground state.", "In a crystal of molecules, the gap in r²SCAN+rVV10 was typically 35 to 45% narrower than by G₀W₀ in our tests."], "values": {"sites": {"Ti": {"Vzz_1e21_V_per_m2": 0.28, "asymmetry": 0.48, "isotope": "49Ti", "quadrupole_coupling_size_MHz": 1.69, "highest_NQR_line_MHz": 0.354}, "Br1": {"Vzz_1e21_V_per_m2": 13.4, "asymmetry": 0.04, "Vzz_axis": "towards a neighbouring Ti", "isotope": "79Br", "quadrupole_coupling_size_MHz": 99.9, "highest_NQR_line_MHz": 50.0}, "Br2": {"Vzz_1e21_V_per_m2": 13.2, "asymmetry": 0.06, "Vzz_axis": "towards a neighbouring Ti", "isotope": "79Br", "quadrupole_coupling_size_MHz": 98.2, "highest_NQR_line_MHz": 49.1}, "Br3": {"Vzz_1e21_V_per_m2": 13.1, "asymmetry": 0.01, "Vzz_axis": "towards a neighbouring Ti", "isotope": "79Br", "quadrupole_coupling_size_MHz": 97.7, "highest_NQR_line_MHz": 48.9}, "Br4": {"Vzz_1e21_V_per_m2": 13.2, "asymmetry": 0.01, "Vzz_axis": "towards a neighbouring Ti", "isotope": "79Br", "quadrupole_coupling_size_MHz": 98.4, "highest_NQR_line_MHz": 49.2}}}, "structure": {"cell": {"a": 10.121, "b": 6.773, "c": 10.134, "beta": 101.79}, "sites": [["Ti", "4e", 0.2499, 0.0789, 0.3694], ["Br", "4e", 0.066, 0.0774, 0.1899], ["Br", "4e", 0.1906, 0.5827, 0.0508], ["Br", "4e", 0.3116, 0.0972, 0.9276], ["Br", "4e", 0.4279, 0.5849, 0.8043]], "relaxed_in": "r²SCAN+rVV10", "starting_structure": "a calculated one from the Materials Project"}, "ground_state": {"method": "r²SCAN+rVV10", "program": "dft", "energy_above_hull_meV_per_atom": 0, "magnetic_order": "none"}, "notes_on_the_results": {"notes": ["By Löwdin's projections, Br1's p orbital along the axis of Vzz holds 1.65 electrons, and the two across it 1.82 each on average; Br2's p orbital along the axis of Vzz holds 1.65 electrons, and the two across it 1.82 each on average; Br4's p orbital along the axis of Vzz holds 1.65 electrons, and the two across it 1.82 each on average. These counts move charge from anions to cations, so they compare only between sites with like neighbours, and to about 0.03 electron. In our tests an imbalance of under 0.2 electron followed the gradient poorly."]}, "run_times": {"this_property": ["r²SCAN+rVV10 single point with electric field gradients (20 atoms, 54 k-points): 14 s on 16 vCPUs (AMD EPYC).", "r²SCAN+rVV10 single point (20 atoms, 54 k-points): 19 s on 16 vCPUs (AMD EPYC).", "Together these used 8.8 vCPU-minutes."]}}